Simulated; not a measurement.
{"formula": "ZnTe", "space_group": "F-43m", "property": "point defect", "of": {"defect": "Al on Zn's site"}, "method": {"name": "r²SCAN+rVV10 supercell at one k-point, searched from several starting structures in PBEsol, corrected for its size, and set against HSE06's band edges, with the energies of the states that are stable or nearly so from a larger supercell of 128 atoms", "program": "VASP 6.6.1, with our DFT code for the band edges and the permittivity, and pydefect 0.10.1 for the correction", "known_error": "Twenty donors' levels were 0.15 eV from measured ones on average, but the seven deeper than 0.1 eV were 0.4 off and the worst 1.4; formation energies were 0.5 eV off for Schottky and Frenkel pairs, nearly all in halides, and a like calculation of neutral oxygen vacancies was 0.8 eV off; those tests had no larger supercell."}, "notes": ["Charges from +1 to −1 were calculated, in a supercell of 54 atoms whose images lie 12.9 Å apart. There, at one mean-value k-point, away from Γ, VASP relaxed ten defect structures with PBEsol, and then, with r²SCAN+rVV10, the best at each charge that the defect held. A relaxation stops, often at its first step in the second functional, once it is predicted to gain under 4 meV more in the first or 8 meV in the second, and that gain is counted. One that runs out of steps may have up to 50 meV left. The size correction (after Kumagai and Oba) uses a static permittivity of 10.3.", "The remaining notes are on the crystal's structure and ground state.", "The gap in r²SCAN+rVV10 is typically 20 to 30% too narrow, by our tests.", "With spin–orbit coupling a gap in r²SCAN+rVV10 is usually too narrow, so it needn't be nearer the real one than the gap without."], "caution": "Some of these results are doubtful; see the notes after them.", "values": {"host_band_gap_eV": 2.32, "stable_charges": [1, -1], "transition_levels": [{"charges": "+1/-1", "above_valence_band_eV": 2.2, "below_conduction_band_eV": 0.12}], "formation_energy_with_fermi_level_at_valence_band_top_eV": {"+1": -0.84, "-1": 3.56}, "formation_energy_with_fermi_level_in_mid_gap_eV": 0.31, "growth_for_these_energies": {"favours_the_defect": "most", "chemical_potentials_from_elements_at_0_K_eV": {"Al": 0.0, "Zn": -0.14}, "in_equilibrium_with": ["elemental Al", "solid ZnAl₂Te₄ from the Materials Project"]}}, "structure": {"cell": {"a": 6.082}, "sites": [["Zn", "4a", 0, 0, 0], ["Te", "4c", 0.25, 0.25, 0.25]], "relaxed_in": "r²SCAN+rVV10", "starting_structure": "a measured one from the Crystallography Open Database"}, "ground_state": {"method": "r²SCAN+rVV10", "program": "our DFT code", "energy_above_hull_meV_per_atom": 0, "magnetic_order": "none"}, "notes_on_the_results": {"notes": ["Aligned by the mean electrostatic potential, HSE06's valence-band top lies 0.26 eV below r²SCAN+rVV10's, and its conduction-band bottom 0.22 eV above r²SCAN+rVV10's, whose gap is 1.84 eV with the supercell's settings. These values leave out spin–orbit coupling, which narrows the ground state's gap by 0.28 eV. Unless it is said below, a deep level stays put while those edges move, so its depth changes by that edge's shift.", "With r²SCAN+rVV10, VASP also relaxed the states that are stable or nearly so in a larger supercell, of 128 atoms whose images lie 17.2 Å apart, and corrected them likewise. That changed their energies by 0.00 eV at +1, +0.06 eV at 0, +0.08 eV at 0 with the electron trapped and +0.02 eV at −1. In the larger cell the electron gains nothing by trapping itself. The results include those changes, while the structures and any other state's energy are the first cell's. Counting from the valence-band top, the first cell alone gave (+1/−1) at 2.19 eV.", "The level (+1/−1) takes more than one electron at once (negative U), and there the charge 0 lies 0.10 eV higher by a hydrogen-like estimate.", "At a charge of +1, it has 4 Te at 2.65 Å, where Zn had 4 Te at 2.63 Å. At a charge of −1, it has 4 Te at 2.80 to 3.41 Å and 3 Zn at 2.96 Å, where Zn had 4 Te at 2.63 Å, and lies 2.0 Å off the site.", "With the Fermi level less than 0.84 eV above the valence-band top its energy is below zero, so it would form until it had pushed the Fermi level back.", "At a charge of −1 it has moved so far that it is really an interstitial beside a vacancy. Only the nearest neighbours are listed, so longer bonds may be left out."]}, "run_times": {"this_property": ["Our DFT code, r²SCAN single point, 2 runs (2 atoms): 4 s (6×6×6 k-mesh) and 5 s (9×9×9 k-mesh) on 4 vCPUs (AMD EPYC).", "Our DFT code, r²SCAN single point with band energies, 3 runs (2 atoms): from 3 s (6×6×6 k-mesh, bands at 9 k-points) to 4 s (6×6×6 k-mesh, bands at 45 k-points) on 4 vCPUs (AMD EPYC), summing to 10 s.", "Our DFT code, HSE06 single point with band energies (2 atoms, 6×6×6 k-mesh, bands at 3 k-points): 14 s on 16 vCPUs (AMD EPYC).", "Our DFT code, r²SCAN DFPT Γ-point phonons, permittivity and Born charges with their ground state (2 atoms, 7×7×7 k-mesh, 7×7×7 k-mesh for the density and further k-points of its own for the field's response): 13 s on 4 vCPUs (AMD EPYC).", "pydefect, finite-size charge corrections, 16 runs: 2 to 3 s each on 4 vCPUs, summing to 45 s.", "Its runs, timed or not, include those on the perfect crystal, and any on an element, but not those behind its hull of competing phases."]}}